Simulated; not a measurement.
{"formula": "NbV2O7", "space_group": "Pa-3", "property": "lattice thermal conductivity", "of": {"temperature_K": 300}, "method": {"name": "harmonic phonons by finite displacements in r²SCAN+U", "program": "Our DFT code for the forces and phonopy 4.13 for the interpolation, with our own scripts for the force constants and sums", "known_error": "In our tests of r²SCAN, 11 of 136 crystals with a measured structure had an imaginary mode, and in 7 crystals whose lowest mode was at 20i to 73i cm⁻¹, VASP's lay within 9 cm⁻¹ of it."}, "notes": ["The electrons are smeared by 0.15 eV, which weakens any anomaly that comes from the Fermi surface.", "r²SCAN can invent an imaginary mode in a magnetic metal: in our test it gave a stable ferromagnet (hcp Co) a large one, in two programs.", "The k-points can move a metal's low modes far: in our tests a denser mesh raised one by half in one metal, and made a large imaginary one real in another.", "The spectrum is that of this magnetic state, and weak moments that the real metal lacks could hide an instability.", "The remaining notes are on the crystal's structure and ground state.", "r²SCAN+U can choose the wrong magnetic order, or give one to a crystal that really has none.", "A U can give moments to a compound with one d electron that really has none, as it does the metal SrVO₃, and VO₂, whose ions really pair."], "caution": "Some of these results are doubtful; see the notes after them.", "values": {"conductivity_W_per_m_K": null}, "structure": {"cell": {"a": 8.749}, "sites": [["Nb", "4a", 0, 0, 0], ["V", "8c", 0.384, 0.384, 0.384], ["O", "4b", 0.5, 0.5, 0.5], ["O", "24d", 0.063, 0.6968, 0.4079]], "relaxed_in": "r²SCAN+U (U = 1 eV on V)", "starting_structure": "a calculated one from the Alexandria database"}, "ground_state": {"method": "r²SCAN+U", "program": "our DFT code", "energy_above_hull_meV_per_atom": 52, "magnetic_order": "ferromagnetic"}, "notes_on_the_results": {"notes": ["No conductivity was calculated, since the Boltzmann equation needs every phonon to be real.", "The imaginary modes weren't calculated again with more k-points, although too few can make one where the bands are steep.", "There are imaginary modes at 4 of the 4 wavevectors that were calculated. The lowest calculated mode is 222i cm⁻¹ at R. It has 53% of its kinetic energy on Nb and 45% on O. Nb moves furthest. So the crystal, as calculated, would distort at 0 K, unless zero-point motion prevents it. Heat can make such a structure stable, which harmonic phonons can't show.", "The remaining notes are on the crystal's structure and ground state.", "The V ions lie on a symmetry axis and, by a rough count from the net moment, may have their d level partly filled, and no run started from a Jahn–Teller distortion that alternates from ion to ion. So r²SCAN+U could have missed a gap that needs such a distortion, or an order of the orbitals or charges.", "The ground state's Fermi level lies about 0.8 eV above a gap of about 2.1 eV, with 4 electrons between them for every 40 atoms.", "The crystal comes out as a metal with its U, which suits insulators: a U favours moments, and an order of charges or orbitals that would open a gap can be missed."]}, "run_times": {"this_property": ["Our DFT code, r²SCAN+U single point, 13 runs (40 atoms, 128 k-points, spin-polarised): 32 s to 4.8 min each on 16 vCPUs (AMD EPYC), summing to 51 min.", "Our DFT code, r²SCAN+U single point, 35 runs (80 atoms, spin-polarised): from 4.4 min to 6.1 min (both of those: 64 k-points) on 32 vCPUs (AMD EPYC), summing to 2.9 h.", "phonopy, phonon spectrum and thermal properties from given force constants (40 atoms): 2 s on 4 vCPUs (AMD EPYC).", "phonopy, phonon density of states from given force constants (40 atoms): 1 s on 4 vCPUs (AMD EPYC).", "Together these used 107 vCPU-hours."]}}